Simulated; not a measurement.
{"formula": "NbSiAs", "space_group": "P4/nmm", "property": "electric field gradients and quadrupole couplings", "method": {"name": "r²SCAN", "program": "dft", "known_error": "In our tests on 74 crystals, 83 quadrupole couplings of various elements lay typically 10% from the measured ones, and within 25% four times in five, though small ones can be far off."}, "notes": ["The gradients are for atoms at rest. Vzz is the tensor's principal value of largest size. A coupling is the size of eQVzz/h, for the isotope's tabulated quadrupole moment Q (Stone, IAEA, INDC(NDS)-0833, 2021)."], "caution": "Some of these results are doubtful; see the notes after them.", "structure": {"origin_choice": 2, "cell": {"a": 3.504, "c": 7.916}, "sites": [["Nb", "2c", 0.25, 0.25, 0.2544], ["Si", "2a", 0.75, 0.25, 0], ["As", "2c", 0.25, 0.25, 0.6131]], "relaxed_in": "r²SCAN", "starting_structure": "a measured one from the Crystallography Open Database"}, "values": {"sites": {"Nb": {"Vzz_1e21_V_per_m2": -4.73, "asymmetry": 0.0, "isotope": "93Nb", "quadrupole_coupling_size_MHz": 36.6, "highest_NQR_line_MHz": 6.1}, "Si": {"Vzz_1e21_V_per_m2": -4.35, "asymmetry": 0.0}, "As": {"Vzz_1e21_V_per_m2": 2.13, "asymmetry": 0.0, "Vzz_axis": "along c (towards a neighbouring Nb)", "isotope": "75As", "quadrupole_coupling_size_MHz": 16.0, "highest_NQR_line_MHz": 8.02}}}, "ground_state": {"method": "r²SCAN", "program": "dft", "energy_above_hull_meV_per_atom": 0, "magnetic_order": "none"}, "notes_on_the_results": {"notes": ["By Löwdin's projections, As's p orbital along the axis of Vzz holds 1.16 electrons, and the two across it 1.16 each on average. These counts move charge from anions to cations, so they compare only between sites with like neighbours, and to about 0.03 electron. So small an imbalance says little about the gradient.", "At Nb and Si, a coarser mesh of k-points may change the gradient by up to a quarter, or by 0.04 × 10²¹ V/m² where it is small."]}, "run_times": {"this_property": ["r²SCAN single point with electric field gradients (6 atoms, 4,046 k-points): 5 s on 16 vCPUs (AMD EPYC).", "r²SCAN single point with electric field gradients (6 atoms, 1,960 k-points): 13 s on 4 vCPUs (Intel Xeon).", "r²SCAN single point (6 atoms, 968 k-points): 6 s on 4 vCPUs (AMD EPYC).", "Together these used 2.6 vCPU-minutes."]}}